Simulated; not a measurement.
{"formula": "CaLa2MgNi", "space_group": "P4/mmm", "property": "Bader charges", "method": {"name": "r²SCAN, with Bader's analysis of the density", "program": "our DFT code", "known_error": "In our tests on over 100 crystals, our DFT code's and VASP's mean charges of an element differed by 0.01 e in the median, and by about 0.3 e at most, in perchlorates, where our DFT code's match a calculation with all the electrons."}, "notes": ["A Bader charge is not an oxidation state: in a salt it's usually smaller, and in an alloy it also counts how the atoms share the space.", "Our own script averages the atoms' charges, and gives any maximum of the density on a bond between two like atoms of a non-metal or metalloid to those atoms.", "Electrons between the atoms, as in an electride, count as an atom's unless the density has a maximum there."], "values": {"mean_charges_e": {"Ca": 0.9, "La": 0.56, "Mg": 0.69, "Ni": -2.58}, "mean_basin_volumes_Å3": {"Ca": 23.7, "La": 35.8, "Mg": 20.7, "Ni": 39.6}, "electrons_outside_the_atoms_per_formula_unit": 0.12}, "structure": {"cell": {"a": 5.463, "c": 5.263}, "sites": [["Ca", "1a", 0, 0, 0], ["La", "2e", 0, 0.5, 0.5], ["Mg", "1c", 0.5, 0.5, 0], ["Ni", "1d", 0.5, 0.5, 0.5]], "relaxed_in": "r²SCAN", "starting_structure": "a calculated one from the Alexandria database"}, "ground_state": {"method": "r²SCAN", "program": "our DFT code", "energy_above_hull_meV_per_atom": 99, "magnetic_order": "none"}, "notes_on_the_results": {"notes": ["The density has maxima away from the nuclei, whose 0.12 electrons per formula unit belong to no atom."]}, "run_times": {"this_property": ["Our DFT code, r²SCAN single point with Bader charges (5 atoms, 588 k-points): 34 s on 4 vCPUs (Intel Xeon)."]}}